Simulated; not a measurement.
{"series": "the step X• + H₂O → X–OH + H (X is the site's own atom), at the dangling bonds in a stack of HfSiO₄ on Si(001)", "what_changes": "the site", "about": "These values are gathered from the members' own records, and the series may have further members that aren't given here. A pair of members is compared in the methods that have both. The methods disagree on it if two put it in opposite orders, each by more than any stated margin, and it's otherwise too close to tell if one is within that margin. Signs are counted likewise. A percentage is null where the mean size is within the margin. Agreement between methods doesn't show that they're right.", "quantities": [{"quantity": "the barrier from the start, in eV", "methods_and_checks": ["Plane-wave PAW DFT, with waves that fade out about a cutoff of 510 eV and end at 561, the one k-point (¼, ¼, ¼) and 0.01 eV of Gaussian smearing. A learned potential proposed each route, and r²SCAN and HSE06 each relaxed its ends and its elastic band, unless a member's note says otherwise. The other hybrids are single points on HSE06's path, and the other functionals on r²SCAN's. Each member has its own lowest route, so the partner atoms can differ, as well as what the series changes. A route has a start and an end. Each is this route's own local minimum, with the reactants or the products side by side, and their lowest form can lie well under it. A site alone was relaxed once from the clean stack's structure, with no search for lower forms. Against 10 measured activation energies of H₂'s reaction with dangling bonds and of the H's loss, with zero-point terms, HSE06 was 0.35 eV off on average (16% of their size). That missed our marks, but beat predicting no change between like cases. The others' mean misses were: HISS 0.36 eV (17%), r²SCAN 0.39 eV (18%). At the Si and Ge of a channel, its barriers counted from H₂ in the gas were on average 0.33 eV too low (21%), and its energies to free an H atom 0.48 eV too high (18%). Some of the measured barriers count from H₂ dissolved in the oxide, which could move that first error by 0.1 eV (6%) either way. Those are all in Si, SiGe, SiC or SiO₂, and no other material's, passivant's or step's energy was checked."], "members": [{"member": "a dangling bond on Si, backed by three Si, at H114, 0.6 Å into the Si from interface 1, the upper (001) face of Si under HfSiO₄", "note": "In HSE06 and r²SCAN the H that is given off ends bonded to Si89, and not as a free atom. In HSE06 and r²SCAN the program warned that an end may lie above its minimum, which would make the barrier from it too low. In HSE06 the path passes a well of at least 0.31 eV, so it is more than one step, and only one of its tops was climbed. In HSE06 the path dips at least 0.31 eV under its start on that side of the top, so the barrier from that dip is higher. In HSE06 the path dips at least 0.06 eV under its end on that side of the top, so the barrier from that dip is higher. In r²SCAN the path passes a well of at least 0.46 eV, so it is more than one step, and only one of its tops was climbed. In r²SCAN the path dips at least 0.27 eV under its start on that side of the top, so the barrier from that dip is higher. In r²SCAN the path dips at least 0.46 eV under its end on that side of the top, so the barrier from that dip is higher. In r²SCAN another route's start, with the reactants placed otherwise, lies 0.89 eV under this one's, so the barrier from there is that much higher. In r²SCAN another route's end, with the products placed otherwise, lies 0.25 eV under this one's, so the barrier from there is that much higher.", "HSE06": 0.73, "HISS": 0.92, "LC-ωPBE": 1.03, "r²SCAN": 0.69, "r²SCAN+rVV10": 0.7, "RPBE": 0.47}, {"member": "a dangling bond on Si, backed by three Si, at H126, 0.5 Å into the Si from interface 2, the lower (001) face of Si under HfSiO₄", "note": "In HSE06 and r²SCAN the H that is given off ends bonded to Si15, and not as a free atom. In HSE06 and r²SCAN the program warned that an end may lie above its minimum, which would make the barrier from it too low. In HSE06 the path passes a well of at least 0.61 eV, so it is more than one step, and only one of its tops was climbed. In HSE06 the path dips at least 0.53 eV under its start on that side of the top, so the barrier from that dip is higher. In r²SCAN the path passes a well of at least 0.37 eV, so it is more than one step, and only one of its tops was climbed. In r²SCAN the path dips at least 0.06 eV under its start on that side of the top, so the barrier from that dip is higher. In r²SCAN the path dips at least 0.37 eV under its end on that side of the top, so the barrier from that dip is higher.", "HSE06": 0.93, "HISS": 1.02, "LC-ωPBE": 1.0, "r²SCAN": 0.86, "r²SCAN+rVV10": 0.85, "RPBE": 0.9}, {"member": "a dangling bond on Si, backed by two Si and one O, at H108, 0.7 Å into the Si from interface 1, the upper (001) face of Si under HfSiO₄", "note": "In HSE06 and r²SCAN the start reacted as it relaxed, so it was relaxed again with Si97–O235 held apart, at about a learned potential's distance. It is no minimum, and energies that count from it depend on that distance. In HSE06 and r²SCAN the H that is given off ends bonded to Si95, and not as a free atom. In HSE06 the path passes a well of at least 0.71 eV, so it is more than one step, and only one of its tops was climbed. In HSE06 the path dips at least 0.71 eV under its start on that side of the top, so the barrier from that dip is higher. In r²SCAN the path passes a well of at least 0.76 eV, so it is more than one step, and only one of its tops was climbed. In r²SCAN the path dips at least 0.76 eV under its start on that side of the top, so the barrier from that dip is higher.", "HSE06": 0.28, "HISS": 0.28, "LC-ωPBE": 0.1, "r²SCAN": 0.22, "r²SCAN+rVV10": 0.22, "RPBE": 0.34}], "agreement": {"margin": 0.05, "all methods": {"on_each_member's_sign": {"agree": 3, "disagree": 0}, "on_each_pair's_order": {"agree": 2, "disagree": 0, "too_close_to_tell": 1}}, "HISS against HSE06": {"on_each_member's_sign": {"agree": 3, "disagree": 0}, "on_each_pair's_order": {"agree": 3, "disagree": 0}, "mean_difference": 0.0933, "mean_absolute_difference_as_percent_of_the_mean_size": 14.4, "mean_absolute_difference_in_changes_between_members_as_percent_of_their_mean_size": 29.2}, "LC-ωPBE against HSE06": {"on_each_member's_sign": {"agree": 3, "disagree": 0}, "on_each_pair's_order": {"agree": 2, "disagree": 0, "too_close_to_tell": 1}, "mean_difference": 0.0633, "mean_absolute_difference_as_percent_of_the_mean_size": 28.4, "mean_absolute_difference_in_changes_between_members_as_percent_of_their_mean_size": 73.8}, "r²SCAN against HSE06": {"on_each_member's_sign": {"agree": 3, "disagree": 0}, "on_each_pair's_order": {"agree": 3, "disagree": 0}, "mean_difference": -0.0567, "mean_absolute_difference_as_percent_of_the_mean_size": 8.8, "mean_absolute_difference_in_changes_between_members_as_percent_of_their_mean_size": 4.6}, "r²SCAN+rVV10 against HSE06": {"on_each_member's_sign": {"agree": 3, "disagree": 0}, "on_each_pair's_order": {"agree": 3, "disagree": 0}, "mean_difference": -0.0567, "mean_absolute_difference_as_percent_of_the_mean_size": 8.8, "mean_absolute_difference_in_changes_between_members_as_percent_of_their_mean_size": 7.7}, "RPBE against HSE06": {"on_each_member's_sign": {"agree": 3, "disagree": 0}, "on_each_pair's_order": {"agree": 3, "disagree": 0}, "mean_difference": -0.0767, "mean_absolute_difference_as_percent_of_the_mean_size": 18.0, "mean_absolute_difference_in_changes_between_members_as_percent_of_their_mean_size": 49.2}}}, {"quantity": "the reverse barrier, in eV", "methods_and_checks": ["Plane-wave PAW DFT, with waves that fade out about a cutoff of 510 eV and end at 561, the one k-point (¼, ¼, ¼) and 0.01 eV of Gaussian smearing. A learned potential proposed each route, and r²SCAN and HSE06 each relaxed its ends and its elastic band, unless a member's note says otherwise. The other hybrids are single points on HSE06's path, and the other functionals on r²SCAN's. Each member has its own lowest route, so the partner atoms can differ, as well as what the series changes. A route has a start and an end. Each is this route's own local minimum, with the reactants or the products side by side, and their lowest form can lie well under it. A site alone was relaxed once from the clean stack's structure, with no search for lower forms. Against 10 measured activation energies of H₂'s reaction with dangling bonds and of the H's loss, with zero-point terms, HSE06 was 0.35 eV off on average (16% of their size). That missed our marks, but beat predicting no change between like cases. The others' mean misses were: HISS 0.36 eV (17%), r²SCAN 0.39 eV (18%). At the Si and Ge of a channel, its barriers counted from H₂ in the gas were on average 0.33 eV too low (21%), and its energies to free an H atom 0.48 eV too high (18%). Some of the measured barriers count from H₂ dissolved in the oxide, which could move that first error by 0.1 eV (6%) either way. Those are all in Si, SiGe, SiC or SiO₂, and no other material's, passivant's or step's energy was checked."], "members": [{"member": "a dangling bond on Si, backed by three Si, at H114, 0.6 Å into the Si from interface 1, the upper (001) face of Si under HfSiO₄", "note": "In HSE06 and r²SCAN the H that is given off ends bonded to Si89, and not as a free atom. In HSE06 and r²SCAN the program warned that an end may lie above its minimum, which would make the barrier from it too low. In HSE06 the path passes a well of at least 0.31 eV, so it is more than one step, and only one of its tops was climbed. In HSE06 the path dips at least 0.31 eV under its start on that side of the top, so the barrier from that dip is higher. In HSE06 the path dips at least 0.06 eV under its end on that side of the top, so the barrier from that dip is higher. In r²SCAN the path passes a well of at least 0.46 eV, so it is more than one step, and only one of its tops was climbed. In r²SCAN the path dips at least 0.27 eV under its start on that side of the top, so the barrier from that dip is higher. In r²SCAN the path dips at least 0.46 eV under its end on that side of the top, so the barrier from that dip is higher. In r²SCAN another route's start, with the reactants placed otherwise, lies 0.89 eV under this one's, so the barrier from there is that much higher. In r²SCAN another route's end, with the products placed otherwise, lies 0.25 eV under this one's, so the barrier from there is that much higher.", "HSE06": 0.57, "HISS": 0.7, "LC-ωPBE": 0.78, "r²SCAN": 0.59, "r²SCAN+rVV10": 0.59, "RPBE": 0.42}, {"member": "a dangling bond on Si, backed by three Si, at H126, 0.5 Å into the Si from interface 2, the lower (001) face of Si under HfSiO₄", "note": "In HSE06 and r²SCAN the H that is given off ends bonded to Si15, and not as a free atom. In HSE06 and r²SCAN the program warned that an end may lie above its minimum, which would make the barrier from it too low. In HSE06 the path passes a well of at least 0.61 eV, so it is more than one step, and only one of its tops was climbed. In HSE06 the path dips at least 0.53 eV under its start on that side of the top, so the barrier from that dip is higher. In r²SCAN the path passes a well of at least 0.37 eV, so it is more than one step, and only one of its tops was climbed. In r²SCAN the path dips at least 0.06 eV under its start on that side of the top, so the barrier from that dip is higher. In r²SCAN the path dips at least 0.37 eV under its end on that side of the top, so the barrier from that dip is higher.", "HSE06": 1.11, "HISS": 1.25, "LC-ωPBE": 1.23, "r²SCAN": 1.1, "r²SCAN+rVV10": 1.07, "RPBE": 1.04}, {"member": "a dangling bond on Si, backed by two Si and one O, at H108, 0.7 Å into the Si from interface 1, the upper (001) face of Si under HfSiO₄", "note": "In HSE06 and r²SCAN the start reacted as it relaxed, so it was relaxed again with Si97–O235 held apart, at about a learned potential's distance. It is no minimum, and energies that count from it depend on that distance. In HSE06 and r²SCAN the H that is given off ends bonded to Si95, and not as a free atom. In HSE06 the path passes a well of at least 0.71 eV, so it is more than one step, and only one of its tops was climbed. In HSE06 the path dips at least 0.71 eV under its start on that side of the top, so the barrier from that dip is higher. In r²SCAN the path passes a well of at least 0.76 eV, so it is more than one step, and only one of its tops was climbed. In r²SCAN the path dips at least 0.76 eV under its start on that side of the top, so the barrier from that dip is higher.", "HSE06": 0.97, "HISS": 1.2, "LC-ωPBE": 1.33, "r²SCAN": 1.02, "r²SCAN+rVV10": 1.02, "RPBE": 0.78}, {"member": "a dangling bond on Si, backed by two Si and one O, at H120, 0.6 Å into the Si from interface 2, the lower (001) face of Si under HfSiO₄", "note": "In HSE06 and r²SCAN the step between the relaxed ends differs from its name, as O210–H236 also breaks and Si2–O235 is bonded at both ends. In HSE06 and r²SCAN the H that is given off ends bonded to Si13, and not as a free atom. In r²SCAN another route's end, with the products placed otherwise, lies 0.22 eV under this one's, so the barrier from there is that much higher.", "HSE06": 0.7, "HISS": 0.86, "LC-ωPBE": 0.9, "r²SCAN": 0.72, "r²SCAN+rVV10": 0.7, "RPBE": 0.51}], "agreement": {"margin": 0.05, "all methods": {"on_each_member's_sign": {"agree": 4, "disagree": 0}, "on_each_pair's_order": {"agree": 5, "disagree": 1}}, "HISS against HSE06": {"on_each_member's_sign": {"agree": 4, "disagree": 0}, "on_each_pair's_order": {"agree": 5, "disagree": 0, "too_close_to_tell": 1}, "mean_difference": 0.165, "mean_absolute_difference_as_percent_of_the_mean_size": 19.7, "mean_absolute_difference_in_changes_between_members_as_percent_of_their_mean_size": 16.9}, "LC-ωPBE against HSE06": {"on_each_member's_sign": {"agree": 4, "disagree": 0}, "on_each_pair's_order": {"agree": 5, "disagree": 1}, "mean_difference": 0.223, "mean_absolute_difference_as_percent_of_the_mean_size": 26.6, "mean_absolute_difference_in_changes_between_members_as_percent_of_their_mean_size": 38.6}, "r²SCAN against HSE06": {"on_each_member's_sign": {"agree": 4, "disagree": 0}, "on_each_pair's_order": {"agree": 6, "disagree": 0}, "mean_difference": 0.02, "mean_absolute_difference_as_percent_of_the_mean_size": 3.0, "mean_absolute_difference_in_changes_between_members_as_percent_of_their_mean_size": 9.5}, "r²SCAN+rVV10 against HSE06": {"on_each_member's_sign": {"agree": 4, "disagree": 0}, "on_each_pair's_order": {"agree": 5, "disagree": 0, "too_close_to_tell": 1}, "mean_difference": 0.0075, "mean_absolute_difference_as_percent_of_the_mean_size": 3.3, "mean_absolute_difference_in_changes_between_members_as_percent_of_their_mean_size": 15.3}, "RPBE against HSE06": {"on_each_member's_sign": {"agree": 4, "disagree": 0}, "on_each_pair's_order": {"agree": 6, "disagree": 0}, "mean_difference": -0.15, "mean_absolute_difference_as_percent_of_the_mean_size": 17.9, "mean_absolute_difference_in_changes_between_members_as_percent_of_their_mean_size": 21.2}}}, {"quantity": "the reaction energy, in eV", "methods_and_checks": ["Plane-wave PAW DFT, with waves that fade out about a cutoff of 510 eV and end at 561, the one k-point (¼, ¼, ¼) and 0.01 eV of Gaussian smearing. A learned potential proposed each route, and r²SCAN and HSE06 each relaxed its ends and its elastic band, unless a member's note says otherwise. The other hybrids are single points on HSE06's path, and the other functionals on r²SCAN's. Each member has its own lowest route, so the partner atoms can differ, as well as what the series changes. A route has a start and an end. Each is this route's own local minimum, with the reactants or the products side by side, and their lowest form can lie well under it. A site alone was relaxed once from the clean stack's structure, with no search for lower forms. Against 10 measured activation energies of H₂'s reaction with dangling bonds and of the H's loss, with zero-point terms, HSE06 was 0.35 eV off on average (16% of their size). That missed our marks, but beat predicting no change between like cases. The others' mean misses were: HISS 0.36 eV (17%), r²SCAN 0.39 eV (18%). At the Si and Ge of a channel, its barriers counted from H₂ in the gas were on average 0.33 eV too low (21%), and its energies to free an H atom 0.48 eV too high (18%). Some of the measured barriers count from H₂ dissolved in the oxide, which could move that first error by 0.1 eV (6%) either way. Those are all in Si, SiGe, SiC or SiO₂, and no other material's, passivant's or step's energy was checked."], "members": [{"member": "a dangling bond on Si, backed by three Si, at H114, 0.6 Å into the Si from interface 1, the upper (001) face of Si under HfSiO₄", "note": "In HSE06 and r²SCAN the H that is given off ends bonded to Si89, and not as a free atom. In HSE06 and r²SCAN the program warned that an end may lie above its minimum, which would make the barrier from it too low. In HSE06 the path passes a well of at least 0.31 eV, so it is more than one step, and only one of its tops was climbed. In HSE06 the path dips at least 0.31 eV under its start on that side of the top, so the barrier from that dip is higher. In HSE06 the path dips at least 0.06 eV under its end on that side of the top, so the barrier from that dip is higher. In r²SCAN the path passes a well of at least 0.46 eV, so it is more than one step, and only one of its tops was climbed. In r²SCAN the path dips at least 0.27 eV under its start on that side of the top, so the barrier from that dip is higher. In r²SCAN the path dips at least 0.46 eV under its end on that side of the top, so the barrier from that dip is higher. In r²SCAN another route's start, with the reactants placed otherwise, lies 0.89 eV under this one's, so the barrier from there is that much higher. In r²SCAN another route's end, with the products placed otherwise, lies 0.25 eV under this one's, so the barrier from there is that much higher.", "HSE06": 0.16, "HISS": 0.22, "LC-ωPBE": 0.25, "r²SCAN": 0.09, "r²SCAN+rVV10": 0.11, "RPBE": 0.04}, {"member": "a dangling bond on Si, backed by three Si, at H126, 0.5 Å into the Si from interface 2, the lower (001) face of Si under HfSiO₄", "note": "In HSE06 and r²SCAN the H that is given off ends bonded to Si15, and not as a free atom. In HSE06 and r²SCAN the program warned that an end may lie above its minimum, which would make the barrier from it too low. In HSE06 the path passes a well of at least 0.61 eV, so it is more than one step, and only one of its tops was climbed. In HSE06 the path dips at least 0.53 eV under its start on that side of the top, so the barrier from that dip is higher. In r²SCAN the path passes a well of at least 0.37 eV, so it is more than one step, and only one of its tops was climbed. In r²SCAN the path dips at least 0.06 eV under its start on that side of the top, so the barrier from that dip is higher. In r²SCAN the path dips at least 0.37 eV under its end on that side of the top, so the barrier from that dip is higher.", "HSE06": -0.17, "HISS": -0.23, "LC-ωPBE": -0.23, "r²SCAN": -0.25, "r²SCAN+rVV10": -0.22, "RPBE": -0.14}, {"member": "a dangling bond on Si, backed by two Si and one O, at H108, 0.7 Å into the Si from interface 1, the upper (001) face of Si under HfSiO₄", "note": "In HSE06 and r²SCAN the start reacted as it relaxed, so it was relaxed again with Si97–O235 held apart, at about a learned potential's distance. It is no minimum, and energies that count from it depend on that distance. In HSE06 and r²SCAN the H that is given off ends bonded to Si95, and not as a free atom. In HSE06 the path passes a well of at least 0.71 eV, so it is more than one step, and only one of its tops was climbed. In HSE06 the path dips at least 0.71 eV under its start on that side of the top, so the barrier from that dip is higher. In r²SCAN the path passes a well of at least 0.76 eV, so it is more than one step, and only one of its tops was climbed. In r²SCAN the path dips at least 0.76 eV under its start on that side of the top, so the barrier from that dip is higher.", "HSE06": -0.69, "HISS": -0.92, "LC-ωPBE": -1.23, "r²SCAN": -0.81, "r²SCAN+rVV10": -0.79, "RPBE": -0.44}], "agreement": {"margin": 0.05, "all methods": {"on_each_member's_sign": {"agree": 2, "disagree": 0, "too_close_to_tell": 1}, "on_each_pair's_order": {"agree": 3, "disagree": 0}}, "HISS against HSE06": {"on_each_member's_sign": {"agree": 3, "disagree": 0}, "on_each_pair's_order": {"agree": 3, "disagree": 0}, "mean_difference": -0.0767, "mean_absolute_difference_as_percent_of_the_mean_size": 34.3, "mean_absolute_difference_in_changes_between_members_as_percent_of_their_mean_size": 34.1}, "LC-ωPBE against HSE06": {"on_each_member's_sign": {"agree": 3, "disagree": 0}, "on_each_pair's_order": {"agree": 3, "disagree": 0}, "mean_difference": -0.17, "mean_absolute_difference_as_percent_of_the_mean_size": 67.6, "mean_absolute_difference_in_changes_between_members_as_percent_of_their_mean_size": 74.1}, "r²SCAN against HSE06": {"on_each_member's_sign": {"agree": 3, "disagree": 0}, "on_each_pair's_order": {"agree": 3, "disagree": 0}, "mean_difference": -0.09, "mean_absolute_difference_as_percent_of_the_mean_size": 26.5, "mean_absolute_difference_in_changes_between_members_as_percent_of_their_mean_size": 5.9}, "r²SCAN+rVV10 against HSE06": {"on_each_member's_sign": {"agree": 3, "disagree": 0}, "on_each_pair's_order": {"agree": 3, "disagree": 0}, "mean_difference": -0.0667, "mean_absolute_difference_as_percent_of_the_mean_size": 19.6, "mean_absolute_difference_in_changes_between_members_as_percent_of_their_mean_size": 5.9}, "RPBE against HSE06": {"on_each_member's_sign": {"agree": 2, "disagree": 0, "too_close_to_tell": 1}, "on_each_pair's_order": {"agree": 3, "disagree": 0}, "mean_difference": 0.0533, "mean_absolute_difference_as_percent_of_the_mean_size": 39.2, "mean_absolute_difference_in_changes_between_members_as_percent_of_their_mean_size": 43.5}}}, {"quantity": "the top's height over the separated reactants, with the site neutral, any molecule in the gas and any carrier at the band edge of Si, in eV", "methods_and_checks": ["Plane-wave PAW DFT, with waves that fade out about a cutoff of 510 eV and end at 561, the one k-point (¼, ¼, ¼) and 0.01 eV of Gaussian smearing. A learned potential proposed each route, and r²SCAN and HSE06 each relaxed its ends and its elastic band, unless a member's note says otherwise. The other hybrids are single points on HSE06's path, and the other functionals on r²SCAN's. Each member has its own lowest route, so the partner atoms can differ, as well as what the series changes. A route has a start and an end. Each is this route's own local minimum, with the reactants or the products side by side, and their lowest form can lie well under it. A site alone was relaxed once from the clean stack's structure, with no search for lower forms. Against 10 measured activation energies of H₂'s reaction with dangling bonds and of the H's loss, with zero-point terms, HSE06 was 0.35 eV off on average (16% of their size). That missed our marks, but beat predicting no change between like cases. The others' mean misses were: HISS 0.36 eV (17%), r²SCAN 0.39 eV (18%). At the Si and Ge of a channel, its barriers counted from H₂ in the gas were on average 0.33 eV too low (21%), and its energies to free an H atom 0.48 eV too high (18%). Some of the measured barriers count from H₂ dissolved in the oxide, which could move that first error by 0.1 eV (6%) either way. Those are all in Si, SiGe, SiC or SiO₂, and no other material's, passivant's or step's energy was checked."], "members": [{"member": "a dangling bond on Si, backed by three Si, at H114, 0.6 Å into the Si from interface 1, the upper (001) face of Si under HfSiO₄", "note": "In HSE06 and r²SCAN the H that is given off ends bonded to Si89, and not as a free atom. In HSE06 and r²SCAN the program warned that an end may lie above its minimum, which would make the barrier from it too low. In HSE06 the path passes a well of at least 0.31 eV, so it is more than one step, and only one of its tops was climbed. In HSE06 the path dips at least 0.31 eV under its start on that side of the top, so the barrier from that dip is higher. In HSE06 the path dips at least 0.06 eV under its end on that side of the top, so the barrier from that dip is higher. In r²SCAN the path passes a well of at least 0.46 eV, so it is more than one step, and only one of its tops was climbed. In r²SCAN the path dips at least 0.27 eV under its start on that side of the top, so the barrier from that dip is higher. In r²SCAN the path dips at least 0.46 eV under its end on that side of the top, so the barrier from that dip is higher. In r²SCAN another route's start, with the reactants placed otherwise, lies 0.89 eV under this one's, so the barrier from there is that much higher. In r²SCAN another route's end, with the products placed otherwise, lies 0.25 eV under this one's, so the barrier from there is that much higher.", "HSE06": 0.79, "HISS": 0.91, "LC-ωPBE": 1.05, "r²SCAN": 0.54, "r²SCAN+rVV10": 0.34, "RPBE": 1.03}, {"member": "a dangling bond on Si, backed by three Si, at H126, 0.5 Å into the Si from interface 2, the lower (001) face of Si under HfSiO₄", "note": "In HSE06 and r²SCAN the H that is given off ends bonded to Si15, and not as a free atom. In HSE06 and r²SCAN the program warned that an end may lie above its minimum, which would make the barrier from it too low. In HSE06 the path passes a well of at least 0.61 eV, so it is more than one step, and only one of its tops was climbed. In HSE06 the path dips at least 0.53 eV under its start on that side of the top, so the barrier from that dip is higher. In r²SCAN the path passes a well of at least 0.37 eV, so it is more than one step, and only one of its tops was climbed. In r²SCAN the path dips at least 0.06 eV under its start on that side of the top, so the barrier from that dip is higher. In r²SCAN the path dips at least 0.37 eV under its end on that side of the top, so the barrier from that dip is higher.", "HSE06": 0.92, "HISS": 0.97, "LC-ωPBE": 0.97, "r²SCAN": 0.63, "r²SCAN+rVV10": 0.42, "RPBE": 1.22}, {"member": "a dangling bond on Si, backed by two Si and one O, at H108, 0.7 Å into the Si from interface 1, the upper (001) face of Si under HfSiO₄", "note": "In HSE06 and r²SCAN the start reacted as it relaxed, so it was relaxed again with Si97–O235 held apart, at about a learned potential's distance. It is no minimum, and energies that count from it depend on that distance. In HSE06 and r²SCAN the H that is given off ends bonded to Si95, and not as a free atom. In HSE06 the path passes a well of at least 0.71 eV, so it is more than one step, and only one of its tops was climbed. In HSE06 the path dips at least 0.71 eV under its start on that side of the top, so the barrier from that dip is higher. In r²SCAN the path passes a well of at least 0.76 eV, so it is more than one step, and only one of its tops was climbed. In r²SCAN the path dips at least 0.76 eV under its start on that side of the top, so the barrier from that dip is higher.", "HSE06": 0.46, "HISS": 0.57, "LC-ωPBE": 0.7, "r²SCAN": 0.22, "r²SCAN+rVV10": 0.01, "RPBE": 0.8}, {"member": "a dangling bond on Si, backed by two Si and one O, at H120, 0.6 Å into the Si from interface 2, the lower (001) face of Si under HfSiO₄", "note": "In HSE06 and r²SCAN the step between the relaxed ends differs from its name, as O210–H236 also breaks and Si2–O235 is bonded at both ends. In HSE06 and r²SCAN the H that is given off ends bonded to Si13, and not as a free atom. In r²SCAN another route's end, with the products placed otherwise, lies 0.22 eV under this one's, so the barrier from there is that much higher.", "HSE06": 0.44, "HISS": 0.54, "LC-ωPBE": 0.67, "r²SCAN": 0.18, "r²SCAN+rVV10": -0.03, "RPBE": 0.79}], "agreement": {"margin": 0.05, "all methods": {"on_each_member's_sign": {"agree": 2, "disagree": 0, "too_close_to_tell": 2}, "on_each_pair's_order": {"agree": 4, "disagree": 1, "too_close_to_tell": 1}}, "HISS against HSE06": {"on_each_member's_sign": {"agree": 4, "disagree": 0}, "on_each_pair's_order": {"agree": 5, "disagree": 0, "too_close_to_tell": 1}, "mean_difference": 0.095, "mean_absolute_difference_as_percent_of_the_mean_size": 14.6, "mean_absolute_difference_in_changes_between_members_as_percent_of_their_mean_size": 12.4}, "LC-ωPBE against HSE06": {"on_each_member's_sign": {"agree": 4, "disagree": 0}, "on_each_pair's_order": {"agree": 4, "disagree": 1, "too_close_to_tell": 1}, "mean_difference": 0.195, "mean_absolute_difference_as_percent_of_the_mean_size": 29.9, "mean_absolute_difference_in_changes_between_members_as_percent_of_their_mean_size": 36.2}, "r²SCAN against HSE06": {"on_each_member's_sign": {"agree": 4, "disagree": 0}, "on_each_pair's_order": {"agree": 5, "disagree": 0, "too_close_to_tell": 1}, "mean_difference": -0.26, "mean_absolute_difference_as_percent_of_the_mean_size": 39.8, "mean_absolute_difference_in_changes_between_members_as_percent_of_their_mean_size": 9.0}, "r²SCAN+rVV10 against HSE06": {"on_each_member's_sign": {"agree": 2, "disagree": 0, "too_close_to_tell": 2}, "on_each_pair's_order": {"agree": 5, "disagree": 0, "too_close_to_tell": 1}, "mean_difference": -0.468, "mean_absolute_difference_as_percent_of_the_mean_size": 71.6, "mean_absolute_difference_in_changes_between_members_as_percent_of_their_mean_size": 9.6}, "RPBE against HSE06": {"on_each_member's_sign": {"agree": 4, "disagree": 0}, "on_each_pair's_order": {"agree": 5, "disagree": 0, "too_close_to_tell": 1}, "mean_difference": 0.307, "mean_absolute_difference_as_percent_of_the_mean_size": 47.1, "mean_absolute_difference_in_changes_between_members_as_percent_of_their_mean_size": 20.9}}}]}